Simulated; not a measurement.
{"formula": "CrSi", "space_group": "P2_13", "property": "Bader charges", "method": {"name": "r²SCAN, with Bader's analysis of the density", "program": "our DFT code", "known_error": "In our tests on over 100 crystals, our DFT code's and VASP's mean charges of an element differed by 0.01 e in the median, and by about 0.3 e at most, in perchlorates, where our DFT code's match a calculation with all the electrons."}, "notes": ["A Bader charge is not an oxidation state: in a salt it's usually smaller, and in an alloy it also counts how the atoms share the space.", "Our own script averages the atoms' charges, and gives any maximum of the density on a bond between two like atoms of a non-metal or metalloid to those atoms.", "Electrons between the atoms, as in an electride, count as an atom's unless the density has a maximum there.", "The remaining notes are on the crystal's structure and ground state.", "r²SCAN puts the magnetic metals Cr, Fe and Co too low in energy beside many of their compounds, so one that has been made can seem unstable, most of all where that element is among its competing phases.", "r²SCAN can give a metal moments that are too large, or that the real one lacks, and can choose the wrong order."], "caution": "The crystal's structure or ground state is in some doubt; see the notes after the results.", "structure": {"cell": {"a": 4.621}, "sites": [["Cr", "4a", 0.1114, 0.1114, 0.1114], ["Si", "4a", 0.4039, 0.4039, 0.4039]], "relaxed_in": "r²SCAN", "starting_structure": "a measured one from the Crystallography Open Database"}, "values": {"mean_charges_e": {"Cr": 0.47, "Si": -0.47}, "mean_basin_volumes_Å3": {"Cr": 10.5, "Si": 14.1}}, "ground_state": {"method": "r²SCAN", "program": "our DFT code", "energy_above_hull_meV_per_atom": 70, "magnetic_order": "ferrimagnetic", "kind_of_order_is_decided_in_this_method": false}, "notes_on_the_results": {"notes": ["The remaining notes are on the crystal's structure and ground state.", "The magnetic order is undecided, since the lowest states are too close to rank with confidence.", "In its magnetic order, a distortion strains the crystal by up to 0.7% and shifts atoms by up to 0.05 Å, which is averaged out in the structure that is given."]}, "run_times": {"this_property": ["Our DFT code, r²SCAN single point with Bader charges (8 atoms, 1,024 k-points, spin-polarised): 31 s on 16 vCPUs (AMD EPYC)."]}}